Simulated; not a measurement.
{"formula": "LaIrGa5", "space_group": "P4/mmm", "property": "orbital make-up of the electronic states", "method": {"name": "r²SCAN, with Löwdin's projections of the states", "program": "our DFT code", "known_error": "In our tests on 61 crystals, our DFT code and VASP agreed within 0.05 eV on a centre and 1 point on a share nine times in ten, but another choice of orbitals often changes a share by 10 to 60% of itself, and typically moves a centre by 0.1 eV, or by 0.3 for an early metal's d and 0.7 for a metal's p."}, "notes": ["Our DFT code projects the states on free atoms' orbitals, made orthogonal by Löwdin's method, and our own script averages over energy, so counts and shares are approximate.", "A shell's centre is the mean energy of the middle 80% of its filled states, over all its element's atoms, and its marks are the means around their 10% and 90% points. Its count includes its share of the bonds, so a formally empty shell has one too.", "Energies are from the Fermi level, and states are counted down to −12 eV, or −17 for La 5d, Ga 4s and Ga 4p. A shell may have gaps between its marks, so its centre is a mean and needn't be a level. Weight in a distant band can pull a mark far out, and the centre too.", "Densities of states are of both spins, and are converged to about 5%, except beside narrow peaks and in dips. Those at the Fermi level are averaged over about 0.1 eV, so beside a steep edge they take in its tail.", "The rest of the states lies in shells that aren't named, such as most elements' outer s, or in no orbital, as between the atoms. Most metals' empty p shells aren't projected on, so their neighbours' counts and shares take in part of that weight.", "The d shell of La is wide enough to take in part of the neighbours' states, so its weight in the filled states and at the Fermi level can be too high.", "The f shell of La is empty in the free atom, so its count is mixed in from other states, and its weight in the filled states and at the Fermi level depends much on the projection.", "These states are calculated without spin–orbit coupling, which would split Ir 5d."], "values": {"filled_shells": {"La 5d": {"electrons_per_atom": 2.6, "centre_eV": -2.84, "lower_mark_eV": -6.9, "upper_mark_eV": -0.7}, "La 4f": {"electrons_per_atom": 0.2, "centre_eV": -1.5, "lower_mark_eV": -4.7, "upper_mark_eV": -0.2}, "Ir 5d": {"electrons_per_atom": 8.0, "centre_eV": -3.22, "lower_mark_eV": -5.5, "upper_mark_eV": -1.4}, "Ga 4s": {"electrons_per_atom": 1.1, "centre_eV": -6.3, "lower_mark_eV": -9.2, "upper_mark_eV": -2.6}, "Ga 4p": {"electrons_per_atom": 1.9, "centre_eV": -3.47, "lower_mark_eV": -9.1, "upper_mark_eV": -0.8}}, "states_at_the_fermi_level_per_eV_per_atom": 0.3, "mean_states_per_eV_per_atom_in_ranges_from_the_fermi_level": {"−1.5 to 0 eV": 0.47, "−0.3 to 0 eV": 0.29, "0 to 0.3 eV": 0.31, "0 to 1.5 eV": 0.37}, "shares_at_the_fermi_level_percent": {"Ga 4p": 50, "La 5d": 14, "Ir 5d": 14, "Ga 4s": 12, "La 4f": 6, "the rest": 4}, "states_at_the_fermi_level_per_eV_per_atom_of_its_element": {"La 5d": 0.3, "La 4f": 0.13, "Ir 5d": 0.29, "Ga 4s": 0.049, "Ga 4p": 0.21}}, "structure": {"cell": {"a": 4.408, "c": 7.024}, "sites": [["La", "1a", 0, 0, 0], ["Ir", "1b", 0, 0, 0.5], ["Ga", "1c", 0.5, 0.5, 0], ["Ga", "4i", 0, 0.5, 0.3122]], "relaxed_in": "r²SCAN", "starting_structure": "a calculated one from the Alexandria database"}, "ground_state": {"method": "r²SCAN", "program": "our DFT code", "energy_above_hull_meV_per_atom": 64, "magnetic_order": "none"}, "notes_on_the_results": {"notes": ["Within 1.5 eV of the Fermi level the density of states, per eV and atom and averaged over about 0.1 eV, is highest (0.89) at −1.45 eV. It stays above half of that from −1.98 to −0.93 eV, which reaches beyond those 1.5 eV. Within 1.5 eV of the Fermi level it is lowest (0.27) at the upper end of that range."]}, "run_times": {"this_property": ["Our DFT code, r²SCAN single point with density of states (7 atoms, 320 k-points, 2,250-point k-mesh for the density of states): 37 s on 4 vCPUs (AMD EPYC)."]}}